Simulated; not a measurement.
{"formula": "TiSe2", "space_group": "P-3m1", "property": "relaxed structure and ground state", "method": {"name": "rev-vdW-DF2", "program": "VASP 6.6.1", "in_general": "The crystal is relaxed with density functional theory in VASP, a plane-wave PAW code, using rev-vdW-DF2, a nonlocal van der Waals functional, with spin. DFT starts from a learned potential's guess (PET-MAD or PET-OMat) where that lies near the starting structure, and from the starting structure too where the guess goes far. A few collinear magnetic orders are tried wherever a moment survives, and the relaxation keeps the starting symmetry unless such an order lowers it. All this is at 0 K, for perfectly ordered crystals, without zero-point energy, spin–orbit coupling or a Hubbard U. VASP gives the energies, forces and stresses, and our own optimiser moves the atoms and the cell, with the stress corrected for the finite cutoff."}, "values": {"volume_Å3_per_atom": 21.45, "density_g_per_cm3": 5.31, "formation_energy_eV_per_atom": -1.148, "band_gap_eV": 0.0, "magnetic_order": "none"}, "structure": {"cell": {"a": 3.519, "c": 6}, "sites": [["Ti", "1a", 0, 0, 0], ["Se", "2d", "1/3", "2/3", 0.258]], "relaxed_in": "rev-vdW-DF2", "starting_structure": "a measured one from the Crystallography Open Database", "before_relaxation": {"space_group": "P-3m1", "cell": {"a": 3.548, "c": 5.998}, "sites": [["Ti", "1a", 0, 0, 0], ["Se", "2d", "1/3", "2/3", 0.25]]}}, "measured": ["Measured at an unlisted temperature: a = 3.548 Å and c = 5.998 Å (Angewandte Chemie (German Edition) 60, 68, 1948; COD 1537860). The relaxed volume is 1.6% smaller. In the measured cell, the relaxed fractional coordinates put every atom within 0.05 Å of its measured place."], "notes_on_the_results": {"notes": ["Relaxed TiSe₂: space group P-3m1, 3 atoms in the primitive cell, 21.45 Å³ per atom, 5.31 g/cm³", "Neighbours: Ti has 6 Se at 2.55 Å [TiSe₆ octahedron]. Se has 3 Ti at 2.55 Å. The shortest Ti–Ti distance is 3.52 Å.", "The strongest bonds, judged by their lengths, form layers, and the shortest contact between those is Se–Se at 3.54 Å.", "Formation energy: −1.148 eV per atom, from ω-Ti (space group P6/mmm; rev-vdW-DF2 puts this form 11 meV per atom lower than hcp Ti) and trigonal Se (space group P3_121).", "Magnetism: no moments. No lower state came from starting with parallel spins.", "Band gap (rev-vdW-DF2): none, so it is a metal. The density of states at the Fermi level, averaged over about 0.1 eV, is 0.31 per eV per atom."]}, "run_times": {"this_calculation": ["VASP, rev-vdW-DF2 single point, 3 runs (3 atoms, light settings): from 23 s (75 k-points, spin-polarised) to 33 s (450 k-points, spin-polarised) on 16 vCPUs, summing to 80 s.", "The learned potential PET-OMat, finite-difference Hessian to precondition DFT's relaxation, 2 runs (3 atoms): 12 to 13 s each on 4 vCPUs (AMD EPYC).", "VASP, rev-vdW-DF2 relaxation, 2 runs (3 atoms): 2.4 min (375 k-points, 7 steps) and 2.9 min (2,025 k-points, 3 steps) on 16 vCPUs (Intel Xeon).", "VASP, rev-vdW-DF2 single point with band energies (3 atoms, 847 k-points, bands at 202 k-points): 64 s on 16 vCPUs (AMD EPYC).", "Together these used 2.1 vCPU-hours."]}}